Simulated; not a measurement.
{"property": "hyperfine couplings of a paramagnetic defect, as ESR and ENDOR would see them", "host": "wurtzite AlN", "formula": "AlN", "defect": "Hf on a site of Al next to S on a site of N", "symbol": "Hf_Al–S_N", "charge": 1, "spin_S": "1/2", "method": "Every coupling is calculated by DFT, and not measured, in the plane-wave PAW program VASP 6.6.1 (a patched build), with the tensors as in Szász, Hornos, Marsman and Gali (Phys. Rev. B 88, 075202). Each is under its method's name: the screened hybrid HSE06; DD-PBE0, an unscreened hybrid with a share of 1/ε∞ = 0.236 of exact exchange (with ε∞ from r²SCAN in our DFT code); the meta-GGA r²SCAN; or the GGA PBEsol. With less exact exchange a trapped carrier tends to spread further. The cell has 160 sites, on r²SCAN's lattice from our DFT code, with the Γ point alone, a cutoff of 400 eV and the PAW files Al_GW, Hf_sv, N and S_GW. The starting structure and the spin came from an earlier search over sites, shapes and spins, in r²SCAN and HSE06 in our DFT code. HSE06 relaxed it at that spin, aiming at forces under 0.05 eV/Å. Each method was then made self-consistent at that one structure and spin, from HSE06's orbitals. To show the one k-point's error, which is probably smaller in the hybrids, PBEsol was also run on a 2×2×2 Monkhorst–Pack mesh. The contact term includes VASP's perturbative term for the core's polarisation at N, which VASP finds with a GGA's potential in every method. It leaves out the frozen core's polarisation at Al, Hf and S. No quadrupole coupling is given for Hf, as the field gradient there depends too much on the PAW file or on spin–orbit coupling. The calculation is scalar-relativistic, with no spin–orbit coupling, and so has no g shift and no orbital term. It has no vibrations either. Nuclear spins, moments and abundances are from EasySpin's table, after Stone (IAEA INDC(NDS)-0658 and 0650).", "lab_check": "Couplings of a host's own d metal, or of a guest like it, with spin in its d shell are hardly checked, and may be as poor as those of other transition metals. For transition-metal guests' own nuclei, the method missed its check against 28 measured couplings: HSE06's median error in a coupling's size was 39%, with 8 within 30%. DD-PBE0's was 39%, r²SCAN's 51% and PBEsol's 48%. Even the 16 d³ and d⁵ ions of V to Fe, which have little orbital moment, were all too small in size in HSE06, by 30 to 57%. The 5 d⁷ and d⁸ ions of Co, Ni and Cu, whose orbital term is left out, were all too large, by 15 to 216%. For nuclei other than transition-metal guests' own, the method passed its check against 73 measured couplings of 45 centres: HSE06's median error in a coupling's size was 7%, with 65 within 30%. DD-PBE0's was 7%, r²SCAN's 10% and PBEsol's 19%. HSE06's median error in 16 measured quadrupole couplings' sizes was 8%, and 58 of 71 centres had the point group of their source's model. Signs weren't checked, and many of the measured values were read from abstracts or from others' tables. Another 8 measured centres have no finished calculation.", "known_error": "In tests in HSE06 on a few centres, the largest coupling of the atom with the most spin changed by up to 7% in a cell twice as large (5 centres, in SiC, AlN, Si₃N₄ and HfO₂), by up to 3% with a higher cutoff and finer grids (9 centres), and by under 1% when relaxed further (10). In the first two of those tests, weaker couplings changed by up to 11% and 6%. All of those were at the Γ point. For five more centres in smaller cells of InGaZnO₄, In₂O₃ and ZnO, three of them at a mean-value point, the higher cutoff and finer grids changed none by over 4%. In narrower gaps the spin reaches further, and the errors are larger: for Se⁺ in Si, in PBEsol, 512 sites on a mesh changed the nearest Si's coupling by about 20%, and a weaker one by over a factor of two. Each PAW file was tested on a few small radicals or free ions, against all-electron X2C in PySCF in the same functional, with the coupling's operator by our own code. Each isotope below has VASP's error in a for the worst test with s-like spin, and for the worst with pure p or d spin, whose a comes from polarisation alone, where there was such a test. Those errors are percentages of the all-electron HSE06 value, and a positive one lies on the side away from zero. With p or d spin, much of r²SCAN's and PBEsol's difference from HSE06 in a is this error in the core's treatment, so b and the atoms' spins compare the functionals more fairly. The field gradients weren't tested in that way. Quadrupole couplings of B, Zn, Ga, Ge and In may be somewhat off. Searching 61 defects again, with three times the random moves, found a lower state at 7 of their 183 stable charges (4%).", "definitions": "Couplings are for H = S·A·I, with the state's whole spin S, and include the sign of the isotope's magnetic moment. The isotropic part a is the contact term. The axial part b is half of the dipolar principal value of largest size, so an axial tensor has a + 2b along its axis and a − b across it. At g = 2, 28.0 MHz splits a line by 1 mT. Vzz is the electric field gradient's principal value of largest size, and η is |Vxx − Vyy|/|Vzz|. In the methods other than HSE06, b and Vzz are from the principal values whose axes lie nearest to HSE06's. An atom's spin is the net spin, in electrons, of all the space that is nearer to it than to any other atom, so a vacancy's is shared among its neighbours. The parts by angular momentum are those within its PAW sphere, which misses much of a diffuse orbital and can take in some of a neighbour's. Places are in Å from the defect's middle. They and the axes are in the Cartesian frame of the primitive cell below. A small v is a vacancy.", "notes": ["Spin lies in the d shell of Hf. Except in high-spin d⁵ and octahedral d³, the missing orbital term can change its couplings by up to a factor of three, or even their sign.", "The quadrupole coupling of Al may be somewhat too small, through its PAW file."], "structure_in_HSE06": {"in_words": "One Hf lies 0.57 Å from a 4-fold site of Al, with 4 N at 2.03 to 2.40 Å and 1 S at 2.41 Å. One S lies on a 4-fold site of N, with 3 Al at 2.21 Å and 1 Hf at 2.41 Å. Those two atoms are 2.41 Å apart.", "atoms_as_element_x_y_z_spin": ["Hf 0.00 -0.05 -1.21 0.51", "S 0.00 0.05 1.21 0.08", "N 1.80 -0.97 -1.37 0.02", "N -1.80 -0.97 -1.37 0.02", "N 0.00 2.06 -1.33 0.05", "Al -1.80 -1.00 1.94 0.01", "Al 1.79 -1.00 1.94 0.01", "Al 0.00 2.13 1.94 0.02", "N 0.00 0.04 -3.61 0.03"]}, "spin_on_all_atoms_by_element": {"HSE06": {"Al": 0.21, "Hf": 0.51, "N": 0.2, "S": 0.08}, "DD-PBE0": {"Al": 0.21, "Hf": 0.51, "N": 0.2, "S": 0.08}, "r²SCAN": {"Al": 0.21, "Hf": 0.5, "N": 0.21, "S": 0.08}, "PBEsol": {"Al": 0.25, "Hf": 0.45, "N": 0.22, "S": 0.08}, "PBEsol on the mesh": {"Al": 0.25, "Hf": 0.45, "N": 0.22, "S": 0.08}}, "isotopes": {"¹⁷⁷Hf": {"I": "7/2", "γ/2π_MHz/T": 1.728, "Q_barn": 3.37, "natural_abundance_percent": 18.6, "tests_on_radicals": {"with pure d spin": "none", "with s-like spin": {"all_electron_a_in_HSE06_MHz": 511, "VASP's_error_percent": {"HSE06": 10, "r²SCAN": 10, "PBEsol": 12}}, "VASP's_error_in_b_in_HSE06_percent": -7}}, "³³S": {"I": "3/2", "γ/2π_MHz/T": 3.272, "Q_barn": -0.0678, "natural_abundance_percent": 0.76, "tests_on_radicals": {"with s-like spin": {"all_electron_a_in_HSE06_MHz": 230, "VASP's_error_percent": {"HSE06": 1, "r²SCAN": -3, "PBEsol": 3}}, "with pure p spin": {"all_electron_a_in_HSE06_MHz": 34.3, "VASP's_error_percent": {"HSE06": -1, "r²SCAN": -18, "PBEsol": 18}}, "VASP's_error_in_b_in_HSE06_percent": 0}}, "²⁷Al": {"I": "5/2", "γ/2π_MHz/T": 11.103, "Q_barn": 0.1466, "natural_abundance_percent": 100.0, "tests_on_radicals": {"with s-like spin": {"all_electron_a_in_HSE06_MHz": 640, "VASP's_error_percent": {"HSE06": -1, "r²SCAN": -5, "PBEsol": 0}}, "with pure p spin": {"all_electron_a_in_HSE06_MHz": -118, "VASP's_error_percent": {"HSE06": 4, "r²SCAN": 11, "PBEsol": -4}}, "VASP's_error_in_b_in_HSE06_percent": 0}}, "¹⁴N": {"I": "1", "γ/2π_MHz/T": 3.078, "Q_barn": 0.02044, "natural_abundance_percent": 99.632, "tests_on_radicals": {"with s-like spin": {"all_electron_a_in_HSE06_MHz": 127, "VASP's_error_percent": {"HSE06": 2, "r²SCAN": 13, "PBEsol": 5}}, "with pure p spin": {"all_electron_a_in_HSE06_MHz": 26.2, "VASP's_error_percent": {"HSE06": 6, "r²SCAN": 67, "PBEsol": 22}}, "VASP's_error_in_b_in_HSE06_percent": 3}}}, "about_the_shells": "No symmetry was imposed on the runs. The approximate point group has those of the crystal's operations that keep the nearby atoms within 0.07 Å (0.2 Å in a flexible network, if its bonds match), and the main spins and their couplings within 15%, in HSE06 or on a mesh if one was run. Spins and tensors are averaged over it, since the supercell and its k-point often have less symmetry than the defect. Where they split like nuclei by more than that, the group found is too low. A shell is the nuclei of one element that lie about as far from the defect's middle and whose principal values match within about 5% of the largest, by symmetry or by chance. Its values are their mean, and its place, neighbours and axis are those of one of them. Only the defect's own atoms, those with the most spin and the most strongly coupled are given, and none that lies nearly as close to the defect's image in the next cell. The values are for one frozen structure, whose spin can be gathered on fewer atoms than ESR finds. A real centre that hops or tunnels between like distortions shows their average, and one on another of the host's sites may differ.", "approximate_point_group": "Cs", "shells": [{"nucleus": "¹⁷⁷Hf", "count": 1, "role": "the defect's own and the one with the most spin in HSE06", "place_Å": "0.00 -0.05 -1.21", "neighbours": "4 N at 2.03 to 2.40 Å and 1 S at 2.41 Å", "spin_on_each_atom": {"HSE06": 0.51, "DD-PBE0": 0.506, "r²SCAN": 0.499, "PBEsol": 0.447, "PBEsol on the mesh": 0.446}, "spin_in_its_sphere_in_HSE06": {"s": 0.002, "p": 0.003, "d": 0.421}, "isotropic_a_MHz": {"HSE06": -46.4, "DD-PBE0": -44.0, "r²SCAN": -38.1}, "axial_b_MHz": {"HSE06": -11.7, "DD-PBE0": -11.9, "r²SCAN": -9.87, "PBEsol": -11.3, "PBEsol on the mesh": -11.2}, "principal_values_in_HSE06_MHz": [-69.8, -36.6, -32.6], "axis_of_b_in_HSE06": "1.00 0.00 0.00"}, {"nucleus": "³³S", "count": 1, "role": "the defect's own", "place_Å": "0.00 0.05 1.21", "from_the_nearest_atom_with_the_most_spin_Å": 2.41, "neighbours": "3 Al at 2.21 Å and 1 Hf at 2.41 Å", "spin_on_each_atom": {"HSE06": 0.079, "DD-PBE0": 0.079, "r²SCAN": 0.082, "PBEsol": 0.082, "PBEsol on the mesh": 0.082}, "spin_in_its_sphere_in_HSE06": {"s": -0.003, "p": -0.011, "d": 0.024}, "isotropic_a_MHz": {"HSE06": -12.5, "DD-PBE0": -12.4, "r²SCAN": -12.0, "PBEsol": -9.14, "PBEsol on the mesh": -9.06}, "axial_b_MHz": {"HSE06": -0.86, "DD-PBE0": -0.84, "r²SCAN": -0.88, "PBEsol": -0.64, "PBEsol on the mesh": -0.65}, "principal_values_in_HSE06_MHz": [-14.2, -12.2, -11.2], "axis_of_b_in_HSE06": "0.00 0.15 0.99", "quadrupole_coupling_eQVzz/h_MHz": {"HSE06": 1.99, "DD-PBE0": 1.99, "r²SCAN": 1.88, "PBEsol": 1.79, "PBEsol on the mesh": 1.92}, "η_in_HSE06": 0.21}, {"nucleus": "²⁷Al", "count": 1, "place_Å": "0.00 2.13 1.94", "from_the_nearest_atom_with_the_most_spin_Å": 3.83, "neighbours": "3 N at 1.85 to 1.86 Å and 1 S at 2.21 Å", "spin_on_each_atom": {"HSE06": 0.023, "DD-PBE0": 0.024, "r²SCAN": 0.026, "PBEsol": 0.025, "PBEsol on the mesh": 0.024}, "spin_in_its_sphere_in_HSE06": {"s": 0.005, "p": 0.009, "d": 0.002}, "isotropic_a_MHz": {"HSE06": 42.4, "DD-PBE0": 42.7, "r²SCAN": 48.1, "PBEsol": 45.4, "PBEsol on the mesh": 42.0}, "axial_b_MHz": {"HSE06": 3.72, "DD-PBE0": 3.74, "r²SCAN": 3.99, "PBEsol": 3.77, "PBEsol on the mesh": 3.72}, "principal_values_in_HSE06_MHz": [49.8, 38.7, 38.5], "axis_of_b_in_HSE06": "0.00 0.97 0.23", "quadrupole_coupling_eQVzz/h_MHz": {"HSE06": 11.3, "DD-PBE0": 11.3, "r²SCAN": 10.7, "PBEsol": 10.8, "PBEsol on the mesh": 10.8}, "η_in_HSE06": 0.23}, {"nucleus": "²⁷Al", "count": 1, "place_Å": "0.00 1.96 -3.21", "from_the_nearest_atom_with_the_most_spin_Å": 2.83, "neighbours": "4 N at 1.86 to 1.96 Å", "spin_on_each_atom": {"HSE06": 0.018, "DD-PBE0": 0.018, "r²SCAN": 0.016, "PBEsol": 0.021, "PBEsol on the mesh": 0.021}, "spin_in_its_sphere_in_HSE06": {"s": 0.002, "p": -0.001, "d": 0.006}, "isotropic_a_MHz": {"HSE06": 21.3, "DD-PBE0": 21.8, "PBEsol": 27.9, "PBEsol on the mesh": 26.4}, "axial_b_MHz": {"HSE06": 0.43, "DD-PBE0": 0.43, "r²SCAN": 0.49, "PBEsol": 0.31, "PBEsol on the mesh": 0.35}, "principal_values_in_HSE06_MHz": [22.2, 21.2, 20.6], "axis_of_b_in_HSE06": "0.00 0.83 0.56", "quadrupole_coupling_eQVzz/h_MHz": {"HSE06": -5.53, "DD-PBE0": -5.53, "r²SCAN": -5.32, "PBEsol": -5.35, "PBEsol on the mesh": -5.2}, "η_in_HSE06": 0.86}, {"nucleus": "²⁷Al", "count": 2, "place_Å": "1.79 -1.00 1.94", "from_the_nearest_atom_with_the_most_spin_Å": 3.75, "neighbours": "3 N at 1.85 to 1.86 Å and 1 S at 2.21 Å", "spin_on_each_atom": {"HSE06": 0.008, "DD-PBE0": 0.008, "r²SCAN": 0.009, "PBEsol": 0.009, "PBEsol on the mesh": 0.009}, "spin_in_its_sphere_in_HSE06": {"s": 0.001, "p": 0.002}, "isotropic_a_MHz": {"HSE06": 9.24, "DD-PBE0": 9.32, "r²SCAN": 10.7, "PBEsol": 8.83, "PBEsol on the mesh": 9.12}, "axial_b_MHz": {"HSE06": 1.12, "DD-PBE0": 1.13, "r²SCAN": 1.21, "PBEsol": 1.18, "PBEsol on the mesh": 1.14}, "principal_values_in_HSE06_MHz": [11.5, 8.31, 7.93], "axis_of_b_in_HSE06": "0.96 -0.15 0.25", "quadrupole_coupling_eQVzz/h_MHz": {"HSE06": 12.4, "DD-PBE0": 12.4, "r²SCAN": 11.8, "PBEsol": 11.9, "PBEsol on the mesh": 12.0}, "η_in_HSE06": 0.17}, {"nucleus": "²⁷Al", "count": 2, "place_Å": "3.18 0.04 -0.65", "from_the_nearest_atom_with_the_most_spin_Å": 3.23, "neighbours": "4 N at 1.86 to 1.90 Å", "spin_on_each_atom": {"HSE06": 0.006, "DD-PBE0": 0.006, "r²SCAN": 0.006, "PBEsol": 0.007, "PBEsol on the mesh": 0.007}, "spin_in_its_sphere_in_HSE06": {"p": 0.001, "d": 0.001}, "isotropic_a_MHz": {"HSE06": 4.66, "DD-PBE0": 4.68, "r²SCAN": 4.3, "PBEsol": 5.49, "PBEsol on the mesh": 5.88}, "axial_b_MHz": {"HSE06": 0.84, "DD-PBE0": 0.84, "r²SCAN": 0.79, "PBEsol": 0.85, "PBEsol on the mesh": 0.88}, "principal_values_in_HSE06_MHz": [6.33, 4.12, 3.52], "axis_of_b_in_HSE06": "0.92 0.34 -0.22", "quadrupole_coupling_eQVzz/h_MHz": {"HSE06": -2.91, "DD-PBE0": -2.92, "r²SCAN": -2.84, "PBEsol": -2.88, "PBEsol on the mesh": -2.87}, "η_in_HSE06": 0.81}, {"nucleus": "¹⁴N", "count": 1, "place_Å": "0.00 2.06 -1.33", "from_the_nearest_atom_with_the_most_spin_Å": 2.11, "neighbours": "3 Al at 1.86 to 1.88 Å and 1 Hf at 2.11 Å", "spin_on_each_atom": {"HSE06": 0.053, "DD-PBE0": 0.053, "r²SCAN": 0.054, "PBEsol": 0.054, "PBEsol on the mesh": 0.054}, "spin_in_its_sphere_in_HSE06": {"p": 0.014}, "isotropic_a_MHz": {"HSE06": -1.17, "DD-PBE0": -1.15, "r²SCAN": 1.3, "PBEsol": -1.24, "PBEsol on the mesh": -1.23}, "core's_part_of_a_in_HSE06_MHz": -1.28, "axial_b_MHz": {"HSE06": 2.16, "DD-PBE0": 2.15, "r²SCAN": 2.1, "PBEsol": 2.06, "PBEsol on the mesh": 2.04}, "principal_values_in_HSE06_MHz": [-3.46, -3.18, 3.15], "axis_of_b_in_HSE06": "0.00 0.17 0.99", "quadrupole_coupling_eQVzz/h_MHz": {"HSE06": -0.68, "DD-PBE0": -0.69, "r²SCAN": -0.66, "PBEsol": -0.63, "PBEsol on the mesh": -0.65}, "η_in_HSE06": 0.46}, {"nucleus": "¹⁴N", "count": 1, "place_Å": "0.00 0.04 -3.61", "from_the_nearest_atom_with_the_most_spin_Å": 2.4, "neighbours": "4 Al at 1.96 to 1.98 Å and 1 Hf at 2.40 Å", "spin_on_each_atom": {"HSE06": 0.03, "DD-PBE0": 0.03, "r²SCAN": 0.03, "PBEsol": 0.032, "PBEsol on the mesh": 0.033}, "spin_in_its_sphere_in_HSE06": {"p": 0.004}, "isotropic_a_MHz": {"HSE06": -1.19, "DD-PBE0": -1.18, "r²SCAN": 0.23, "PBEsol": -1.01, "PBEsol on the mesh": -0.98}, "core's_part_of_a_in_HSE06_MHz": -0.39, "axial_b_MHz": {"HSE06": 1.05, "DD-PBE0": 1.05, "r²SCAN": 0.96, "PBEsol": 0.99, "PBEsol on the mesh": 1.01}, "principal_values_in_HSE06_MHz": [-2.32, -2.16, 0.91], "axis_of_b_in_HSE06": "0.00 0.99 0.12", "quadrupole_coupling_eQVzz/h_MHz": {"HSE06": 0.47, "DD-PBE0": 0.47, "r²SCAN": 0.46, "PBEsol": 0.46, "PBEsol on the mesh": 0.44}, "η_in_HSE06": 0.73}], "agreement_between_methods": {"about": "Each is against HSE06. The overlap is 1 − Σ|s − s′|/Σ(|s| + |s′|) over all atoms, and is 1 where their spins are the same. The counts and the mean are over the shells above that have a principal value of 5 MHz or more in HSE06, and the mean is of the changes' sizes, in the principal value whose axis lies nearest to that of HSE06's largest. DD-PBE0 has nearly HSE06's share of exact exchange in this host, so their agreement is little test.", "DD-PBE0": {"overlap_of_the_atoms'_spins": 1.0, "shells_with_the_same_sign_of_a": "6 of 6", "same_strongest_shell": true, "mean_change_in_the_largest_principal_value_percent": 1}, "r²SCAN": {"overlap_of_the_atoms'_spins": 0.98, "shells_with_the_same_sign_of_a": "6 of 6", "same_strongest_shell": true, "mean_change_in_the_largest_principal_value_percent": 9}, "PBEsol": {"overlap_of_the_atoms'_spins": 0.94, "shells_with_the_same_sign_of_a": "6 of 6", "same_strongest_shell": false, "mean_change_in_the_largest_principal_value_percent": 19}}, "host_crystal": {"space_group": "P6_3mc", "primitive_cell_Å": ["3.1071 0.0000 0.0000", "-1.5536 2.6908 0.0000", "0.0000 0.0000 4.9789"], "supercell_matrix": [[-4, 0, 0], [1, -2, 2], [2, 5, 0]], "nearest_image_Å": 12.4}, "run_times": ["a rough start in PBEsol or PBEsol+U, an HSE06 relaxation, and the couplings in HSE06 and then in the three other methods, and in PBEsol on a mesh, in VASP (160 atoms): 3,386 s on 16 vCPUs (AMD EPYC)."]}